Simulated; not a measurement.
{"formula": "Fe3Pt", "space_group": "Fm-3m", "property": "surface energy and work function", "of": {"face": "(1 0 0)", "termination": "half a plane of Fe, with FePt at 1.48 Å beneath it as cut"}, "method": {"name": "r²SCAN on a slab", "program": "dft", "known_error": "In our r²SCAN tests on four faces of Fe and Ni, work functions were 0.25 to 1.0 eV too low, and Fe's mean surface energy matched measurement; other magnets' are untested."}, "notes": ["The slab was started in the crystal's magnetic order, and no other was tried at the face.", "The surface stress is rough: in our test on one face of a metal, it went from 0.8 to 1.9 N/m with the mesh and the thickness.", "The moments are sizes, for each element's outermost atoms, however deep those lie. Each is within a sphere whose radius is about 0.4 of its atom's shortest bond, so a change in that bond at the face changes the value by that alone.", "The cut leaves half of one plane on each side, and a face that ends in a whole plane can have very different values.", "The cut breaks 45.6 Fe–Fe (2.56 to 2.96 Å) and 34.2 Fe–Pt (2.56 to 2.96 Å) bonds per nm², for the two new faces together.", "The slab is bare and stoichiometric. A learned potential (PET-OMat) chose its cut and starting positions, from which r²SCAN relaxed it. A reconstruction may have been missed, and no other thickness was tried.", "The values leave out spin–orbit coupling.", "The remaining notes are on the crystal's structure and ground state.", "r²SCAN puts the magnetic metals Cr, Fe and Co too low in energy beside many of their compounds, so one that has been made can seem unstable, most of all where that element is among its competing phases.", "r²SCAN can give a metal moments that are too large, or that the real one lacks, and can choose the wrong order."], "caution": "The crystal's structure or ground state is in some doubt; see the notes after the results.", "structure": {"cell": {"a": 5.923}, "sites": [["Fe", "4a", 0, 0, 0], ["Fe", "8c", 0.25, 0.25, 0.25], ["Pt", "4b", 0.5, 0.5, 0.5]], "relaxed_in": "r²SCAN", "starting_structure": "a calculated one from the Open Quantum Materials Database", "slab": {"atoms": 32, "thickness_A": 11.8, "surface_cell": {"a": 4.19, "b": 8.38, "gamma": 90.0}}}, "values": {"surface_energy_J_per_m2": 2.55, "work_function_eV": 4.04, "tensile_surface_stress_averaged_over_directions_N_per_m": 1.8, "outer_atoms_move_out_from_slab_middle_A": {"Fe": -0.22}, "moment_within_spheres_of_topmost_atoms_μB": {"Fe": 3.17, "Pt": 0.45}, "their_moment_within_spheres_in_the_crystal_μB": {"Fe": 3.15, "Pt": 0.61}}, "ground_state": {"method": "r²SCAN", "program": "dft", "energy_above_hull_meV_per_atom": 26, "magnetic_order": "ferromagnetic"}, "notes_on_the_results": {"notes": ["Another cut of this face gives 2.53 J/m², as the mean of its two sides.", "The remaining notes are on the crystal's structure and ground state.", "The crystal lies 26 meV per atom above another structure of this formula, one from Alexandria in space group Pm-3n."]}, "run_times": {"this_property": ["The learned potential PET-OMat, first guess at the structure, which DFT may not use (4 atoms): 7 s on 4 vCPUs (Intel Xeon).", "The learned potential PET-OMat, screening and relaxations of candidate slabs, 3 runs (at most 96 atoms): from 20 s (1 face) to 86 s (7 faces) on 16 vCPUs, summing to 2.2 min.", "r²SCAN relaxation in a fixed cell, 5 runs (spin-polarised, cell with vacuum): from 24 s (12 atoms, 81 k-points, 4 steps) to 1.7 min (32 atoms, 45 k-points, 6 steps) on 16 vCPUs, summing to 4.0 min.", "r²SCAN single point, 7 runs (spin-polarised): from 18 s (12 atoms, 169 k-points, cell with vacuum) to 2.1 min (24 atoms, 104 k-points, cell with vacuum) on 16 vCPUs (AMD EPYC), summing to 6.6 min.", "r²SCAN single point, 3 runs (4 atoms, spin-polarised): from 44 s (3,211 k-points) to 1.8 min (4,030 k-points) on 4 vCPUs (AMD EPYC), summing to 3.4 min.", "Together these used 3.7 vCPU-hours.", "These runs were for 5 cuts of its faces together."]}}